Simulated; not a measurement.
{"formula": "ScSeS", "space_group": "P-1", "property": "spin–orbit splittings at the band edges", "method": {"name": "r²SCAN with spin–orbit coupling", "program": "dft", "known_error": "In our tests on 11 semiconductors with no atom heavier than tellurium, r²SCAN's split-off energies were typically 5% under the measured ones (in Carrier and Wei, arXiv:cond-mat/0403409), while its gaps are usually too narrow, and its spin splittings have had only one test against measurement (Sakano et al., arXiv:1205.3005)."}, "notes": ["The bands, and so the gap, were made self-consistent with spin–orbit coupling, with no atom moved.", "The crystal has an inversion, which with time reversal keeps every level twofold, so no band's spins are split.", "Coordinates of k are in the reciprocal axes of the conventional cell.", "The remaining notes are on the crystal's structure and ground state.", "The gap in r²SCAN is typically 20 to 30% too narrow, by our tests."], "values": {"r²SCAN_gap_without_the_coupling_eV": 1.33, "r²SCAN_gap_with_the_coupling_eV": 1.32, "valence_top_at": "near k = (0.18, 0.47, 0.37)", "conduction_bottom_at": "zone-boundary point k = (0.5, 0.5, 0.5)", "valence_spin_splitting_meV": 0, "valence_spin_splitting_coefficient_α_eV_Å": 0, "conduction_spin_splitting_meV": 0, "conduction_spin_splitting_coefficient_α_eV_Å": 0}, "structure": {"cell": {"a": 3.892, "b": 5.166, "c": 6.981, "alpha": 70.28, "beta": 77.33, "gamma": 87.69}, "sites": [["Sc", "2i", 0.2078, 0.1741, 0.1787], ["Se", "2i", 0.3939, 0.7741, 0.5253], ["S", "2i", 0.2039, 0.7188, 0.0767]], "relaxed_in": "r²SCAN", "starting_structure": "a calculated one from the Alexandria database"}, "ground_state": {"method": "r²SCAN", "program": "dft", "energy_above_hull_meV_per_atom": 67, "magnetic_order": "none"}, "notes_on_the_results": {"notes": ["Without the coupling, neither edge is a threefold level that lies clear of the other bands, so no split-off energy is given."]}, "run_times": {"this_property": ["r²SCAN+SOC single point with band energies (6 atoms, 72 k-points, with a search for the band edges over many further k-points): 5 s on 16 vCPUs (AMD EPYC)."]}}